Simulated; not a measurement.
{"formula": "Gd3Ag3Ge2Si", "space_group": "P-62m", "property": "orbital make-up of the electronic states", "method": {"name": "r²SCAN, with Löwdin's projections of the states", "program": "our DFT code", "known_error": "In our tests on 61 crystals, our DFT code and VASP agreed within 0.05 eV on a centre and 1 point on a share nine times in ten, but another choice of orbitals often changes a share by 10 to 60% of itself, and typically moves a centre by 0.1 eV, or by 0.3 for an early metal's d and 0.7 for a metal's p."}, "notes": ["Our DFT code projects the states on free atoms' orbitals, made orthogonal by Löwdin's method, and our own script averages over energy, so counts and shares are approximate.", "A shell's centre is the mean energy of the middle 80% of its filled states, over all its element's atoms, and its marks are the means around their 10% and 90% points. Its count includes its share of the bonds, so a formally empty shell has one too.", "r²SCAN puts Gd's filled 4f states about 3 eV too high, and its empty ones too low.", "Energies are from the Fermi level, and states are counted down to −12 eV, or −17 for Gd 5d, Ge 4s, Ge 4p and Si 3p. A shell may have gaps between its marks, so its centre is a mean and needn't be a level. Weight in a distant band can pull a mark far out, and the centre too.", "Densities of states are of both spins, and are converged to about 5%, except beside narrow peaks and in dips. Those at the Fermi level are averaged over about 0.1 eV, so beside a steep edge they take in its tail.", "The rest of the states lies in shells that aren't named, such as most elements' outer s, or in no orbital, as between the atoms. Most metals' empty p shells aren't projected on, so their neighbours' counts and shares take in part of that weight.", "The d shell of Gd is wide enough to take in part of the neighbours' states, so its weight in the filled states and at the Fermi level can be too high.", "These states are calculated without spin–orbit coupling, which would split Gd 4f.", "The remaining notes are on the crystal's structure and ground state.", "r²SCAN can choose the wrong magnetic order in a metal."], "caution": "The crystal's structure or ground state is in some doubt; see the notes after the results.", "structure": {"cell": {"a": 7.162, "c": 4.22}, "sites": [["Gd", "3f", 0.4159, 0, 0], ["Ag", "3g", 0.7568, 0, 0.5], ["Ge", "2d", "1/3", "2/3", 0.5], ["Si", "1a", 0, 0, 0]], "relaxed_in": "r²SCAN", "starting_structure": "a calculated one from the Open Quantum Materials Database"}, "values": {"filled_shells": {"Gd 5d": {"electrons_per_atom": 2.2, "centre_eV": -2.53, "lower_mark_eV": -7.4, "upper_mark_eV": -0.6}, "Gd 4f": {"electrons_per_atom": 7.0, "centre_eV": -5.43, "lower_mark_eV": -5.5, "upper_mark_eV": -5.3}, "Ag 4d": {"electrons_per_atom": 9.7, "centre_eV": -5.16, "lower_mark_eV": -5.9, "upper_mark_eV": -4.1}, "Ge 4s": {"electrons_per_atom": 1.4, "centre_eV": -8.63, "lower_mark_eV": -9.3, "upper_mark_eV": -5.1}, "Ge 4p": {"electrons_per_atom": 3.2, "centre_eV": -2.26, "lower_mark_eV": -5.0, "upper_mark_eV": -0.8}, "Si 3p": {"electrons_per_atom": 3.3, "centre_eV": -2.59, "lower_mark_eV": -5.9, "upper_mark_eV": -0.6}}, "states_at_the_fermi_level_per_eV_per_atom": 0.082, "mean_states_per_eV_per_atom_in_ranges_from_the_fermi_level": {"−1.5 to 0 eV": 0.52, "−0.3 to 0 eV": 0.16, "0 to 0.3 eV": 0.089, "0 to 1.5 eV": 0.56}, "shares_at_the_fermi_level_percent": {"Gd 5d": 53, "Si 3p": 21, "Ge 4p": 11, "Ag 4d": 6, "Gd 4f": 3, "the rest": 6}, "states_at_the_fermi_level_per_eV_per_atom_of_its_element": {"Gd 5d": 0.13, "Gd 4f": 0.007, "Ag 4d": 0.015, "Ge 4s": 0.001, "Ge 4p": 0.039, "Si 3p": 0.16}}, "ground_state": {"method": "r²SCAN", "program": "our DFT code", "energy_above_hull_meV_per_atom": 0, "magnetic_order": "antiferromagnetic", "kind_of_order_is_decided_in_this_method": false}, "notes_on_the_results": {"notes": ["Within 1.5 eV of the Fermi level the density of states, per eV and atom and averaged over about 0.1 eV, is highest (3.27) at the upper end of that range. Within 1.5 eV of the Fermi level it is lowest (0.066) at +0.05 eV.", "The remaining notes are on the crystal's structure and ground state.", "The magnetic order is undecided, since the lowest states are too close to rank with confidence."]}, "run_times": {"this_property": ["Our DFT code, r²SCAN single point with density of states (18 atoms, 135 k-points, 864-point k-mesh for the density of states, spin-polarised): 5.3 min on 16 vCPUs (AMD EPYC)."]}}